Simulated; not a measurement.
{"formula": "HfTiP2", "space_group": "P6_3mc", "property": "electric field gradients and quadrupole couplings", "method": {"name": "r²SCAN", "program": "dft", "known_error": "In our tests on 74 crystals, 83 quadrupole couplings of various elements lay typically 10% from the measured ones, and within 25% four times in five, though small ones can be far off."}, "notes": ["The gradients are for atoms at rest. Vzz is the tensor's principal value of largest size. A coupling is the size of eQVzz/h, for the isotope's tabulated quadrupole moment Q (Stone, IAEA, INDC(NDS)-0833, 2021). A site's number counts its element's sites in the structure's order.", "Spin–orbit coupling is left out, which can move the gradients at and beside Hf. In our tests it moved some heavy elements' by next to nothing, and Bi's in Bi₂Se₃ by over half."], "caution": "Some of these results are doubtful; see the notes after them.", "values": {"sites": {"Hf": {"Vzz_1e21_V_per_m2": -7.49, "asymmetry": 0.0, "isotope": "177Hf", "quadrupole_coupling_size_MHz": 610, "highest_NQR_line_MHz": 131}, "Ti": {"Vzz_1e21_V_per_m2": -1.99, "asymmetry": 0.0, "Vzz_axis": "along c", "isotope": "49Ti", "quadrupole_coupling_size_MHz": 11.9, "highest_NQR_line_MHz": 2.54}, "P1": {"Vzz_1e21_V_per_m2": 1.12, "asymmetry": 0.0}, "P2": {"Vzz_1e21_V_per_m2": -0.24, "asymmetry": 0.0}}}, "structure": {"cell": {"a": 3.591, "c": 12.001}, "sites": [["Hf", "2b", "1/3", "2/3", 0], ["Ti", "2b", "1/3", "2/3", 0.2673], ["P", "2a", 0, 0, 0.3757], ["P", "2b", "1/3", "2/3", 0.6382]], "relaxed_in": "r²SCAN", "starting_structure": "a calculated one from the Open Quantum Materials Database"}, "ground_state": {"method": "r²SCAN", "program": "dft", "energy_above_hull_meV_per_atom": 5, "magnetic_order": "none"}, "notes_on_the_results": {"notes": ["At Hf, P1 and P2, a coarser mesh of k-points may change the gradient by up to a quarter, or by 0.04 × 10²¹ V/m² where it is small."]}, "run_times": {"this_property": ["r²SCAN single point with electric field gradients (8 atoms, 3,703 k-points): 17 s on 16 vCPUs (AMD EPYC).", "r²SCAN single point with electric field gradients (8 atoms, 1,800 k-points): 41 s on 4 vCPUs (AMD EPYC).", "Together these used 7.3 vCPU-minutes."]}}